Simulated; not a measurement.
{"formula": "Si3N4", "space_group": "P6_3/m", "property": "point defect", "of": {"defect": "In on Si's site"}, "method": {"name": "HSE06 supercell at one k-point, with the atoms relaxed from where r²SCAN left them after a search in PBEsol, and corrected for its size, with r²SCAN's changes of energy in a larger supercell of 168 atoms", "program": "VASP 6.6.1, with our DFT code for the band gap and the permittivities, and pydefect 0.10.1 for the correction", "known_error": "Only two deep acceptors' levels were checked, which were 0.06 and 0.13 eV deeper than measured; it binds localised holes less deeply than our study in r²SCAN, by up to 2 eV in the widest gaps; those tests had no larger supercell and no relaxation in the hybrid. This method failed a later check on impurities of many sorts, though it would have passed without the cases in Ge. It missed 11 of 52 measured levels, and we allowed at most a fifth. With each missed one put at a band edge, it was off by 17% of the gap on average, and a guess of mid-gap by 24%. That leaves out 54 more, which it hadn't settled or hadn't been run for. Of the 33 in hosts other than Ge it missed 2, and was off by 9%, against that guess's 24%."}, "notes": ["No charge more negative than −1 was calculated, so any level at which this In takes electrons into its own s shell is missing. Only the nearest neighbours are listed, so longer bonds may be left out.", "The remaining notes are on the crystal's structure and ground state.", "The gap in r²SCAN is typically 20 to 30% too narrow, by our tests."], "caution": "Some of these results are doubtful; see the notes after them.", "values": {"host_band_gap_eV": 5.77, "stable_charges": [0, -1], "further_charges_may_be_stable": true, "transition_levels": [{"charges": "0/-1", "above_valence_band_eV": 0.67, "below_conduction_band_eV": 5.1}], "capture_of_a_carrier": {"charge_before": 0, "captures": "electron", "zero_phonon_line_eV": 5.1, "relaxation_energy_eV": 0.86, "mean_phonon_energy_meV": 88, "huang_rhys_factor": 9.9, "classical_barrier_to_nonradiative_capture_eV": 5.18, "emission_peak_if_radiative_eV": 4.23, "emission_width_at_300_K_eV": 0.67}}, "structure": {"cell": {"a": 7.606, "c": 2.906}, "sites": [["Si", "6h", 0.1755, 0.4061, 0.25], ["N", "2c", "1/3", "2/3", 0.25], ["N", "6h", 0.3303, 0.2991, 0.25]], "relaxed_in": "r²SCAN", "starting_structure": "a measured one from the Crystallography Open Database"}, "ground_state": {"method": "r²SCAN", "program": "our DFT code", "energy_above_hull_meV_per_atom": 0, "magnetic_order": "none"}, "notes_on_the_results": {"notes": ["Charges from +1 to −1 were calculated, in a supercell of 84 atoms whose images lie 9.6 Å apart. There, at one mean-value k-point, away from Γ, VASP relaxed 13 defect structures with PBEsol, and then, with r²SCAN, the best at each charge that the defect held. A relaxation stops, often at its first step in the second functional, once it is predicted to gain under 4 meV more in the first or 8 meV in the second, and that gain is counted. One that runs out of steps may have up to 50 meV left. The size correction (after Kumagai and Oba) uses a static permittivity of 7.7.", "VASP then relaxed the perfect cell and four of the defect's structures in HSE06, on the same lattice. The perfect cell's atoms hardly moved. The valence-band top is the perfect cell's highest level, moved by r²SCAN's step from its k-point to the true top, and the gap of 5.8 eV is HSE06's by our DFT code.", "With r²SCAN, VASP also relaxed the states that are stable or nearly so in a larger supercell, of 168 atoms whose images lie 13.2 Å apart, and corrected them likewise. That changed their energies by −0.02 eV at 0 and −0.04 eV at −1. HSE06 wasn't run in that cell, and its energies at those charges are given the same changes.", "As the Fermi level rises through the gap, the defect's charge goes from 0 to −1. (0/−1) lies 0.67 eV above the valence-band top and 5.10 eV below the conduction-band bottom. No positive state was found to be stable in the gap (but no starting structure put a second hole into the first one's distortion).", "Counting from the valence-band top, the study from r²SCAN's energies, in the same gap, has (0/−1) at 1.05 eV. That study's energy at a charge of 0 isn't plain r²SCAN's, whose self-interaction tends to spread a carrier. The trapped hole's energy is taken from its orbital, as calculated in the same structure without that carrier.", "At a charge of −1, it has 4 N at 2.02 Å, where Si had 4 N at 1.73 Å. At a charge of 0, with one unpaired electron and 65% of the atoms' spin on one N, it has 4 N at 1.99 to 2.10 Å, where Si had 4 N at 1.73 Å.", "At a charge of +1 the run of a structure that isn't among the stable ones in r²SCAN didn't finish soundly, and is left out.", "The defect's own relaxation in HSE06 gained 0.03 eV at 0 and 0.01 eV at −1. With self-interaction taken out, the study in r²SCAN traps a hole 1.05 eV from the valence-band top, at a charge of 0. Methods can differ by half an eV or more on such a carrier, even on one structure.", "At a charge of 0 the defect can capture an electron from the conduction-band bottom, which frees 5.10 eV. The atoms then move, by 1.3 amu^½ Å in mass-weighted distance, and give 0.86 eV to phonons, so the emission peaks at 4.23 eV. Of that relaxation, 0.24 eV is the correction for the cell's size, mostly for the ions' polarisation beyond it. The motion and its forces are only those within the cell. By the forces that set off that motion, the phonons' mean energy is 88 meV, and so the Huang–Rhys factor is 9.9. That makes the band 0.65 eV wide at half its height in the cold, and 0.67 eV at 300 K. The two states' parabolas cross 5.2 eV up, which is the classical barrier to capture without light. Any error in HSE06's gap passes into these energies. Stiff modes rule the phonons' mean energy, so the Huang–Rhys factor is a lower bound. In our one test, HSE06 put the emission of C in GaN 0.6 eV too low.", "HSE06 often makes so wide a gap too narrow, by a few tenths of an eV or, in the widest, by over 2 eV, so levels may lie further from one edge or both than is given, and one just inside the true gap may be missed.", "The functionals r²SCAN, HSE06 and DD-RSH-CAM agree that this defect can turn negative (an acceptor level), and that it is stable at a charge of 0 and −1. A level counts here however deep it is, and needn't dope the crystal. Further charges may be stable in each. The one level that can be compared is (0/−1): r²SCAN, HSE06 and DD-RSH-CAM put it 18%, 12% and 21% of the way up their gaps, and differ by 9% of the gap. These results aren't independent: each hybrid starts from r²SCAN's structures and spins and tries no other charge, and r²SCAN takes HSE06's band edges.", "Across a series of dopants on Si's site in this crystal, r²SCAN, HSE06 and DD-RSH-CAM mostly agree on the trend of the levels that all three give as values. Among 17 dopants, 121 pairs of those levels have the same charges and lie at least 5% of the gap apart in some functional, and all three put 120 of these pairs in the same order. That leaves out any level that one of them doesn't settle, on which they may agree less. On whether a dopant can turn positive, negative, both or neither anywhere in the gap, they agree for 11 of the 12 whose stable charges all three give."]}, "run_times": {"this_property": ["Our DFT code, r²SCAN single point (14 atoms, 72 k-points): 5 s on 4 vCPUs (AMD EPYC).", "Our DFT code, HSE06 single point with band energies (14 atoms, 63 k-points, bands at 6 k-points): 34 s on 16 vCPUs (AMD EPYC).", "Our DFT code, r²SCAN single point with band energies (14 atoms, 160 k-points, bands at 4 k-points): 6 s on 4 vCPUs (AMD EPYC).", "Our DFT code, r²SCAN DFPT Γ-point phonons, permittivity and Born charges with their ground state (14 atoms, 72 k-points, further k-points of its own for the field's response): 18 s on 16 vCPUs (AMD EPYC).", "pydefect, finite-size charge corrections, 24 runs: 2 to 5 s each on 4 vCPUs, summing to 76 s.", "Its runs, timed or not, include those on the perfect crystal, and the semilocal search for the defect's structures."]}}